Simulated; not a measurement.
{"formula": "V4O7F5", "space_group": "C2", "property": "magnetic ground state among collinear orders", "method": {"name": "r²SCAN+U (U = 1 eV on V)", "program": "dft", "known_error": "On oxides and halides with a U in our tests, it told rightly whether a magnet has a net moment or is an antiferromagnet in 158 of 184, missed measured ordered moments by 0.3 μB on average, and gave an order to 10 of 11 that really have none. Its competing phases and elements may have used any of our builds. Put on one zero, their energies agreed within 0.13 meV per atom in nine of ten, but about one magnetic run in fifty ended in another state."}, "notes": ["The moments are spins alone, and a site's is that within a sphere whose radius is about 0.4 of its atom's shortest bond.", "A label such as V1 counts that element's sites, in the structure's order.", "The polarisation is averaged over about 0.1 eV.", "A U can give moments to a compound with one d electron that really has none, as it does the metal SrVO₃, and VO₂, whose ions really pair."], "caution": "Some of these results are doubtful; see the notes after them.", "structure": {"cell": {"a": 9.039, "b": 5.145, "c": 8.659, "beta": 107.29}, "sites": [["V", "4c", 0.1056, 0, 0.8717], ["V", "4c", 0.1529, 0.528, 0.3811], ["O", "2a", 0, 0.1215, 0], ["O", "4c", 0.0028, 0.7521, 0.7916], ["O", "4c", 0.2437, 0.4587, 0.2444], ["O", "4c", 0.2455, 0.3094, 0.5374], ["F", "2b", 0, 0.609, 0.5], ["F", "4c", 0.0099, 0.2434, 0.7102], ["F", "4c", 0.2481, 0.8433, 0.0433]], "relaxed_in": "r²SCAN+U (U = 1 eV on V)", "starting_structure": "a calculated one from the Materials Project"}, "values": {"magnetic_order": "ferromagnetic", "kind_of_order_is_decided_in_this_method": true, "net_moment_μB_per_formula_unit": 1.0, "magnetisation_T": 0.061, "site_moments_μB": {"V1": 0.16, "V2": 0.34, "O1": -0.06, "O2": -0.04, "O3": -0.06, "O4": -0.07}, "spin_polarisation_at_fermi_level_percent": 100, "whole_band_gap_of_the_insulating_spin_eV": 2.6, "list_of_orders": [{"order": "parallel spins", "energy_meV_per_magnetic_atom": 0}, {"order": "spins opposed in none of the V2–V2 pairs at 3.91 Å and all at 6.35 Å (0.4 μB on only half of the V)", "energy_meV_per_magnetic_atom": 8.9}, {"order": "parallel spins (0.3 μB on only half of the V)", "energy_meV_per_magnetic_atom": 10.7}]}, "ground_state": {"method": "r²SCAN+U", "program": "dft", "energy_above_hull_meV_per_atom": 23}, "notes_on_the_results": {"notes": ["By their coarse meshes of k-points, the list's energies can be several meV off.", "Another structure of this formula, one from the Materials Project in space group P1, lies 12 meV per atom below the crystal.", "The pairs that O or F bridges at over 140° are V–O–V at 3.43 to 3.62 Å (155 to 159°); and V–F–V at 3.82 Å (151°) and 3.91 Å (156°).", "This is the lowest state found from 17 collinear starts. The list's distances and energies, per magnetic atom, are from rougher runs with fewer k-points, on the structure relaxed from parallel spins. With the two compared states relaxed and with the full k-points, the best other state lies 12.2 meV per magnetic atom higher. The list leaves out further states, from +11.9 up. The atoms that count as magnetic here are half of the V.", "The electrons with a U may settle in several states, and this is the lowest that a search found in this cell.", "It is a half-metal, with its gap in the minority spin.", "The crystal comes out as a metal with its U, which suits insulators: a U favours moments, and an order of charges or orbitals that would open a gap can be missed."]}}